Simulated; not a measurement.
{"formula": "Cu3Ge", "space_group": "Imm2", "property": "optical response and colour of a metal", "method": {"name": "r²SCAN", "program": "dft", "known_error": "In our tests on 21 metals, its reflectance near 633 nm missed the measured one by 4 percentage points in the median, but by 19 to 28 in copper, TiN and AuAl₂, and in an earlier test by 38 in VN."}, "notes": ["The spectrum is that of independent particles, without local fields or spin–orbit coupling. The free electrons' damping isn't calculated, but taken as 0.1 eV. The transitions between bands are smeared by 0.1 eV, and their lifetimes, which would smooth peaks and dips, are left out.", "A reflectance is a flat surface's at normal incidence, and the colour is that of its mirror reflection in daylight. They and ε are means over polarisations. The film is free-standing and has that mean ε, and the sunlight is AM1.5G. The sphere is far smaller than the wavelength, and a value for a range is a mean over photon energy.", "r²SCAN puts the filled d bands of Cu too high, so any transitions from them begin too low, in a true metal by some tenths of an eV.", "The lowest plasmon is taken as the first energy at which ε₁ rises through zero with an ε₂ under 2, or under 5 if that zero is sharp. The strongest peak of energy loss can lie far higher. Over 8 eV ε₁ often grazes zero, so the plasmon can be many eV wide, and another zero could have counted. Its energy hasn't been tested against measurement."], "values": {"unscreened_plasma_energy_of_free_electrons_eV": 7.44, "least_unscreened_plasma_energy_over_polarisations_eV": 7.27, "polarisation_of_plasmon_and_onset": "none, as they are those of the mean ε", "lowest_plasmon_eV": 15.21, "interband_onset_eV": null, "reflectance_percent": {"450 nm": 64, "550 nm": 70, "633 nm": 69, "650 nm": 69}, "permittivity_at_633_nm": {"ε1": -14, "ε2": 23}, "interband_ε2": {"0.5 eV": 24, "0.75 eV": 35, "1 eV": 43, "1.25 eV": 32, "1.5 eV": 27, "2 eV": 22, "3 eV": 9.3, "5 eV": 8.7}, "plasmonic_quality_−ε1/ε2_at_633_nm": 0.6, "colour_CIELAB": {"L*": 87, "a*": -2, "b*": 5, "C*": 5}, "sunlight_absorbed_by_an_opaque_piece_percent": 28, "daylight_through_a_10_nm_film_percent": 20, "width_of_hyperbolic_range_eV": 0.0, "absorption_of_a_small_sphere_in_water_um2_per_um3": {"400 to 700 nm": 16, "700 to 1350 nm": 3.5}, "mean_interband_ε2_from_800_to_2500_nm": 33}, "structure": {"cell": {"a": 2.743, "b": 8.209, "c": 4.439}, "sites": [["Cu", "2a", 0, 0, 0], ["Cu", "4d", 0, 0.2521, 0.3333], ["Ge", "2b", 0, 0.5, 0.9926]], "relaxed_in": "r²SCAN", "starting_structure": "a calculated one from the Alexandria database"}, "ground_state": {"method": "r²SCAN", "program": "dft", "energy_above_hull_meV_per_atom": 77, "magnetic_order": "none"}, "notes_on_the_results": {"notes": ["The free electrons' plasma energy is 7.44 eV (7.6 along a, 7.3 along b and 7.4 along c). With the transitions between bands, the lowest plasmon lies at 15.21 eV, where the mean ε₁ rises through zero and ε₂, with the free electrons' part, is 0.98.", "Up to 8 eV, the mean ε₂ of the transitions between bands has a local peak of 43 at 1.0 eV. It is already over 1 at 0.3 eV, the lowest energy that is looked at, so no onset is given. A clear window, in which it stays under 1 just above the plasmon, is looked for only where the plasmon lies under 5 eV.", "At 633 nm, depending on the polarisation, it reflects 73% along a, 65% along b and 70% along c, a contrast of 8 points.", "The absorption of a small sphere of it in water has no strong, clear peak between 0.5 and 5 eV, but rises to 58 μm² per μm³ by 5 eV. The sphere's plasmon needs ε₁ near −3.5 and a small ε₂.", "The remaining notes are on the crystal's structure and ground state.", "Another structure of this formula, one from the Materials Project in space group Pmmn, lies 62 meV per atom below the crystal."]}, "run_times": {"this_property": ["r²SCAN single point with independent-particle optics (4 atoms, 1,152 k-points, 54 bands, k·p interpolation between the k-points): 65 s on 4 vCPUs (AMD EPYC)."]}}